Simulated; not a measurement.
{"formula": "CsReCl6", "space_group": "C2/c", "property": "Bader charges", "method": {"name": "r²SCAN+rVV10, with Bader's analysis of the density", "program": "our DFT code", "known_error": "In our tests on over 100 crystals, our DFT code's and VASP's mean charges of an element differed by 0.01 e in the median, and by about 0.3 e at most, in perchlorates, where our DFT code's match a calculation with all the electrons."}, "notes": ["A Bader charge is not an oxidation state: in a salt it's usually smaller, and in an alloy it also counts how the atoms share the space.", "Our own script averages the atoms' charges, and gives any maximum of the density on a bond between two like atoms of a non-metal or metalloid to those atoms.", "Electrons between the atoms, as in an electride, count as an atom's unless the density has a maximum there.", "The values leave out spin–orbit coupling.", "The remaining notes are on the crystal's structure and ground state.", "Without a U, r²SCAN+rVV10 can turn an insulating oxide or halide with moments into a metal.", "The magnetic orders were compared without spin–orbit coupling, which is strong on Re, and can change which is lowest.", "r²SCAN+rVV10 can give a metal moments that are too large, or that the real one lacks, and can choose the wrong order."], "caution": "The crystal's structure or ground state is in some doubt; see the notes after the results.", "structure": {"cell": {"a": 11.824, "b": 6.148, "c": 12.128, "beta": 101.68}, "sites": [["Cs", "4e", 0, 0.1089, 0.25], ["Re", "4c", 0.25, 0.25, 0], ["Cl", "8f", 0.0781, 0.3893, 0.8983], ["Cl", "8f", 0.1536, 0.0596, 0.5393], ["Cl", "8f", 0.2139, 0.4185, 0.1609]], "relaxed_in": "r²SCAN+rVV10", "starting_structure": "a calculated one from the Open Quantum Materials Database"}, "values": {"mean_charges_e": {"Cs": 0.88, "Re": 1.99, "Cl": -0.48}, "mean_basin_volumes_Å3": {"Cs": 34.7, "Re": 12.4, "Cl": 28.1}}, "ground_state": {"method": "r²SCAN+rVV10", "program": "our DFT code", "energy_above_hull_meV_per_atom": 1, "magnetic_order": "ferromagnetic"}, "notes_on_the_results": {"notes": ["The remaining notes are on the crystal's structure and ground state.", "Spin–orbit coupling takes the ground state's density of states at the Fermi level from 0.63 to 0.42 per eV per atom. So large a change may come from a sharp peak, and is then unreliable."]}, "run_times": {"this_property": ["Our DFT code, r²SCAN+rVV10 single point with Bader charges (16 atoms, 240 k-points, spin-polarised): 2.4 min on 16 vCPUs (Intel Xeon)."]}}